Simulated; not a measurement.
{"formula": "Ba3Ge4As6", "space_group": "P2_1/m", "property": "relaxed structure and formation energy", "method": {"name": "r²SCAN+rVV10", "program": "dft"}, "notes": ["A learned potential took the relaxation's first steps, and DFT finished it. No distortion of lower symmetry was looked for, except any that an order of spins or orbitals brings, so the crystal may be unstable against one.", "The hull is built from a list of measured and predicted phases of these elements, in the same method. Most of those were relaxed by a learned potential and then loosely by DFT, which in a few left the potential's cell as it was.", "A label such as Ba1 counts that element's sites, in the structure's order.", "The formation energy is relative to bcc Ba, diamond Ge and grey As.", "Our list of phases has no other structure of this formula, so none was compared."], "caution": "Some of these results are doubtful; see the notes after them.", "values": {"formation_energy_eV_per_atom": -0.711, "energy_above_hull_meV_per_atom": 6, "cohesive_energy_eV_per_atom": 3.89, "band_gap_eV": 0.41, "gap_is_direct": false, "least_direct_gap_eV": 0.59, "density_g_per_cm3": 5.4, "volume_Å3_per_atom": 27.27, "magnetic_order": "none", "dimensions_of_bonding": 3, "is_polar": false, "nearest_neighbours_Å": {"Ge–As": 2.42, "Ba–As": 3.2}, "neighbours": {"Ba1": "8 As (4 at 3.36, 2 at 3.54 and 2 at 3.56 Å) [BaAs₈ cube]", "Ba2 and Ba3": "8 As (6 at 3.20 to 3.41 and 2 at 3.82 to 3.85 Å)", "Ge1 and Ge2": "4 As at 2.43 to 2.49 Å [GeAs₄ tetrahedron]", "Ge3": "2 As at 2.42 Å and 2 Ge at 2.45 and 2.61 Å", "As1 and As2": "2 Ge at 2.44 to 2.49 Å (105 to 110° apart) and 4 Ba (2 at 3.20 to 3.36 and 2 at 3.82 to 3.85 Å)", "As3 and As4": "2 Ge at 2.42 to 2.43 Å (91° apart) and 4 Ba at 3.36 to 3.56 Å"}, "shortest_distances_of_other_pairs_Å": {"Ba–Ba": 3.78, "Ba–Ge": 3.85}, "lowest_mixture_of_other_formulas": [{"formula": "BaGe2As2", "space_group": "P4_2mc", "share_of_atoms": 0.769, "formation_energy_eV_per_atom": -0.634, "structure_is_from": "the Materials Project"}, {"formula": "BaAs2", "space_group": "Pc", "share_of_atoms": 0.231, "formation_energy_eV_per_atom": -0.992, "structure_is_from": "the Materials Project"}], "energy_above_that_mixture_meV_per_atom": 6}, "structure": {"cell": {"a": 7.963, "b": 7.505, "c": 12.033, "beta": 99.57}, "sites": [["Ba", "2e", 0.0043, 0.25, 0.0202], ["Ba", "2e", 0.4136, 0.25, 0.6506], ["Ba", "2e", 0.9064, 0.25, 0.6347], ["Ge", "2e", 0.3195, 0.25, 0.3003], ["Ge", "2e", 0.8308, 0.25, 0.302], ["Ge", "4f", 0.4768, 0.576, 0.9088], ["As", "2e", 0.1086, 0.25, 0.4263], ["As", "2e", 0.6032, 0.25, 0.421], ["As", "4f", 0.1958, 0.0137, 0.8174], ["As", "4f", 0.2868, 0.5136, 0.1814]], "relaxed_in": "r²SCAN+rVV10", "before_relaxation": {"source": "a guess, made by putting other elements into another crystal's structure, and relaxing or resizing it with learned potentials", "space_group": "P2_1/m", "cell": {"a": 8.042, "b": 7.613, "c": 12.015, "beta": 99.73}, "sites": [["Ba", "2e", 0.0039, 0.25, 0.0177], ["Ba", "2e", 0.4141, 0.25, 0.6517], ["Ba", "2e", 0.9074, 0.25, 0.6371], ["Ge", "2e", 0.3214, 0.25, 0.3017], ["Ge", "2e", 0.8299, 0.25, 0.3024], ["Ge", "4f", 0.4773, 0.579, 0.9093], ["As", "2e", 0.1079, 0.25, 0.4253], ["As", "2e", 0.6044, 0.25, 0.4214], ["As", "4f", 0.1976, 0.0093, 0.8174], ["As", "4f", 0.2885, 0.5088, 0.1819]]}}, "notes_on_the_results": {"notes": ["With a gap as narrow as this crystal's, r²SCAN+rVV10 can put the wrong valley lowest, as it does in Ge.", "Through its 8 As, Ba1 shares faces with 3 Ba, edges with 4 Ba and 2 Ge, and corners with 4 Ba and 12 Ge. Through its 8 As, Ba2 shares faces with 2 Ba, edges with 6 Ba and 7 Ge, and corners with 6 Ba and 2 Ge. Through its 8 As, Ba3 shares faces with 3 Ba, edges with 6 Ba and 5 Ge, and corners with 2 Ba and 6 Ge. Through their 4 As, Ge1 and Ge2 each share edges with 6 Ba, and corners with 4 Ba and 4 Ge (Ge–As–Ge 91 to 110°). Through its 2 As, Ge3 shares an edge with 1 Ba, and corners with 6 Ba and 2 Ge (Ge–As–Ge 91°).", "The relaxed crystal is itself among the listed phases, one built by analogy with a form of Ba₃Si₄P₆.", "No moments survive from a start with parallel spins.", "The band gap is indirect, from the zone-boundary point k = (0, 0, 0.5) to a point near k = (0, 0.41, 0.5). The least direct gap lies at a point near k = (0, 0, 0.36). Here k is in the reciprocal axes of the conventional cell.", "In r²SCAN+rVV10, a gap as narrow as this crystal's is often half the real one, or less."], "on_the_method": {"known_error": "On compounds with a large volume per atom in our tests, it missed measured formation enthalpies by 0.06 eV per atom and volumes by 1.7% on average. Its competing phases and elements may have used any of our builds. Put on one zero, their energies agreed within 0.13 meV per atom in nine of ten, but about one magnetic run in fifty ended in another state."}}, "run_times": {"relaxation_and_ground_state": ["The learned potential PET-MAD, first guess at the structure, which DFT may not use (26 atoms): 12 s on 4 vCPUs (AMD EPYC).", "r²SCAN+rVV10 single point, 2 runs (26 atoms): 21 s (18 k-points, spin-polarised) and 43 s (60 k-points) on 16 vCPUs (Intel Xeon).", "r²SCAN+rVV10 relaxation (26 atoms, 24 k-points, 6 steps): 27 s on 16 vCPUs (Intel Xeon).", "r²SCAN+rVV10 single point with band energies, 3 runs (26 atoms, 36 k-points): from 50 s (bands at 76 k-points) to 71 s (bands at 49 k-points) on 16 vCPUs (Intel Xeon), summing to 3.0 min.", "Together these used 73 vCPU-minutes."]}}